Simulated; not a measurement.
{"formula": "BaAgAuIn", "space_group": "R3m", "property": "relaxed structure and formation energy", "method": {"name": "r²SCAN", "program": "dft", "known_error": "On alloys and other crystals with few anions or none in our tests, it missed measured formation enthalpies by 0.05 eV per atom and volumes by 1.5% on average. Its competing phases and elements may have used any of our builds. Put on one zero, their energies agreed within 0.13 meV per atom in nine of ten, but about one magnetic run in fifty ended in another state."}, "notes": ["A learned potential took the relaxation's first steps, and DFT finished it. No distortion of lower symmetry was looked for, except any that an order of spins or orbitals brings, so the crystal may be unstable against one.", "The values with spin–orbit coupling rest on a further run, with no atom moved. All the others leave it out.", "The hull is built from a list of measured and predicted phases of these elements, in the same method. Most of those were relaxed by a learned potential and then loosely by DFT, which in a few left the potential's cell as it was.", "In our tests the cohesive energies of 22 transition metals missed by 0.4 eV per atom on average, and a compound carries its elements' errors in proportion.", "The states at the Fermi level are averaged over about 0.1 eV.", "The formation energy is relative to bcc Ba, fcc Ag, fcc Au and tetragonal In.", "Our list of phases has no other structure of this formula, so none was compared."], "values": {"formation_energy_eV_per_atom": -0.488, "energy_above_hull_meV_per_atom": 64, "cohesive_energy_eV_per_atom": 3.17, "band_gap_eV": 0.0, "states_at_fermi_level_per_eV_per_atom": 0.52, "unenhanced_sommerfeld_coefficient_mJ_per_K2_per_mol_of_atoms": 1.23, "density_g_per_cm3": 8.16, "volume_Å3_per_atom": 28.34, "magnetic_order": "none", "formation_energy_with_spin_orbit_eV_per_atom": -0.491, "band_gap_with_spin_orbit_eV": 0.0, "states_at_fermi_level_with_spin_orbit_per_eV_per_atom": 0.52, "dimensions_of_bonding": 3, "is_polar": true, "nearest_neighbours_Å": {"Ag–In": 2.83, "Au–In": 2.83, "Ba–Ag": 3.37}, "neighbours": {"Ba": "4 Ag (1 at 3.37 and 3 at 3.60 Å), 4 Au (1 at 3.41 and 3 at 3.57 Å) and 6 In (3 at 3.94 and 3 at 3.99 Å)", "Ag": "3 In at 2.83 Å, 3 Au at 2.99 Å and 4 Ba (1 at 3.37 and 3 at 3.60 Å)", "Au": "3 In at 2.83 Å, 3 Ag at 2.99 Å and 4 Ba (1 at 3.41 and 3 at 3.57 Å)", "In": "3 Au at 2.83 Å, 3 Ag at 2.83 Å and 6 Ba (3 at 3.94 and 3 at 3.99 Å) [distorted icosahedron]"}, "lowest_mixture_of_other_formulas": [{"formula": "BaAu2", "space_group": "P6/mmm", "share_of_atoms": 0.375, "formation_energy_eV_per_atom": -0.816, "structure_is_from": "the Materials Project"}, {"formula": "BaIn2", "space_group": "Imma", "share_of_atoms": 0.375, "formation_energy_eV_per_atom": -0.655, "structure_is_from": "the Materials Project"}, {"formula": "Ag", "share_of_atoms": 0.25}], "energy_above_that_mixture_meV_per_atom": 64}, "structure": {"cell": {"a": 4.808, "c": 16.988}, "sites": [["Ba", "3a", 0, 0, 0], ["Ag", "3a", 0, 0, 0.1981], ["Au", "3a", 0, 0, 0.7992], ["In", "3a", 0, 0, 0.4976]], "relaxed_in": "r²SCAN", "before_relaxation": {"source": "a calculated one from the Alexandria database", "space_group": "R3m", "cell": {"a": 4.868, "c": 16.914}, "sites": [["Ba", "3a", 0, 0, 0], ["Ag", "3a", 0, 0, 0.201], ["Au", "3a", 0, 0, 0.7971], ["In", "3a", 0, 0, 0.5005]]}}, "notes_on_the_results": {"notes": ["No lower state came from starting with parallel spins."]}, "run_times": {"relaxation_and_ground_state": ["The learned potential PET-MAD, first guess at the structure, which DFT may not use (4 atoms): 16 s on 4 vCPUs (AMD EPYC).", "r²SCAN single point, 4 runs (4 atoms): from 7 s (320 k-points, light settings) to 13 s (108 k-points, spin-polarised) on 4 vCPUs (AMD EPYC), summing to 43 s.", "r²SCAN relaxation (4 atoms, 432 k-points, 4 steps): 14 s on 4 vCPUs (AMD EPYC).", "r²SCAN relaxation (4 atoms, 1,936 k-points, 5 steps): 19 s on 16 vCPUs (AMD EPYC).", "r²SCAN single point with band energies (4 atoms, 448 k-points, bands at 196 k-points): 26 s on 4 vCPUs (AMD EPYC).", "r²SCAN single point with density of states (4 atoms, 1,600 k-points): 30 s on 4 vCPUs (AMD EPYC).", "r²SCAN+SOC single point with density of states (4 atoms, 1,600 k-points): 26 s on 16 vCPUs (AMD EPYC).", "Together these used 21 vCPU-minutes."]}}